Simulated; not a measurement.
{"formula": "TaAsO4", "space_group": "C2/m", "property": "phonon spectrum", "method": {"name": "harmonic phonons by finite displacements in r²SCAN+rVV10", "program": "Our DFT code for the forces and phonopy 4.13 for the dynamical matrices, with our own scripts for the force constants, their interpolation and the sums", "known_error": "In our tests of r²SCAN, 11 of 136 crystals with a measured structure had an imaginary mode, and in 7 crystals whose lowest mode was at 20i to 73i cm⁻¹, VASP's lay within 9 cm⁻¹ of it. Those tests had phonopy's usual interpolation, and not this one, which hasn't been tested against measurement. It's least sure for the softest sound waves, which it can make too stiff or too soft, above all in layers, chains or molecules."}, "notes": ["The force constants are from frozen waves at 6 distinct wavevectors, on a superlattice that is at least 10 Å across.", "The LO–TO splitting is from Born charges and ε∞ found by perturbation theory in our DFT code with r²SCAN.", "The optical frequencies at Γ are without the shift of the longitudinal modes.", "The zone's boundary is listed only where a wave doubles the cell.", "A negative frequency is an imaginary one.", "Wavevectors q are in the reciprocal axes of the conventional cell.", "The values leave out spin–orbit coupling.", "The remaining notes are on the crystal's structure and ground state.", "In a wide-gap oxide of Ti, V, Nb, Ta, Mo or W, the gap in r²SCAN+rVV10 is typically 0 to 15% below the measured edge of absorption, by our tests."], "caution": "Some of these results are doubtful; see the notes after them.", "values": {"has_imaginary_modes": true, "most_imaginary_frequency_cm-1": -13, "most_imaginary_at": "q = (0, 0, 1/2)", "highest_frequency_cm-1": 940, "optical_frequencies_at_gamma_cm-1": [123, 129, 134, 154, 173, 182, 228, 229, 235, 241, 241, 247, 286, 320, 320, 328, 343, 396, 412, 431, 466, 511, 527, 549, 582, 582, 616, 642, 686, 700, 717, 880, 891], "highest_longitudinal_frequency_at_gamma_cm-1": 940, "frequencies_at_zone_boundary_cm-1": {"q = (0, 0, 1/2)": [-13, 27, 40, 123, 130, 132, 157, 175, 181, 228, 230, 231, 241, 242, 248, 286, 316, 319, 330, 377, 395, 408, 436, 467, 514, 527, 550, 583, 591, 641, 658, 689, 713, 721, 892, 901], "q = (1/2, 1/2, 1/2)": [54, 76, 91, 147, 149, 152, 165, 179, 188, 206, 223, 242, 247, 264, 281, 295, 311, 332, 336, 355, 394, 432, 452, 459, 520, 520, 551, 566, 584, 660, 685, 686, 784, 785, 860, 870], "q = (1/2, 1/2, 0)": [59, 71, 91, 145, 148, 154, 163, 179, 188, 205, 226, 239, 248, 266, 280, 290, 314, 338, 344, 345, 376, 437, 459, 460, 510, 523, 560, 568, 586, 656, 685, 690, 769, 804, 848, 896], "q = (1, 0, 1/2)": [65, 80, 95, 123, 125, 135, 195, 202, 207, 218, 235, 242, 255, 272, 305, 312, 328, 330, 331, 338, 385, 420, 442, 487, 524, 530, 538, 554, 561, 639, 640, 686, 799, 839, 848, 864], "q = (1, 0, 0)": [68, 79, 91, 123, 124, 133, 193, 204, 207, 219, 233, 239, 260, 273, 304, 313, 330, 331, 331, 338, 363, 432, 441, 493, 523, 528, 536, 545, 555, 640, 642, 686, 808, 823, 838, 885]}, "dispersion_cm-1": {"(ζ, 0, 0)": {"ζ = 0": [0, 0, 0, 123, 129, 134, 154, 173, 182, 229, 235, 236, 241, 247, 262, 286, 320, 328, 330, 387, 396, 412, 466, 511, 527, 531, 549, 582, 582, 619, 642, 686, 717, 821, 891, 937], "ζ = 1/2*": [42, 64, 98, 119, 125, 143, 168, 185, 192, 219, 226, 246, 255, 259, 267, 301, 320, 325, 335, 366, 381, 443, 452, 494, 527, 542, 543, 547, 576, 613, 645, 690, 763, 819, 874, 917], "ζ = 1": [68, 79, 91, 123, 124, 133, 193, 204, 207, 219, 233, 239, 260, 273, 304, 313, 330, 331, 331, 338, 363, 432, 441, 493, 523, 528, 536, 545, 555, 640, 642, 686, 808, 823, 838, 885]}, "(0, ζ, 0)": {"ζ = 0": [0, 0, 0, 123, 129, 140, 154, 173, 185, 228, 229, 235, 241, 241, 247, 320, 320, 328, 328, 343, 397, 412, 431, 481, 511, 527, 582, 582, 616, 642, 686, 700, 717, 745, 880, 891], "ζ = 1/12*": [-2, 16, 30, 124, 125, 142, 156, 175, 185, 223, 230, 234, 242, 243, 250, 320, 320, 327, 328, 343, 395, 413, 431, 480, 512, 527, 581, 581, 610, 651, 686, 700, 716, 747, 880, 889], "ζ = 1/2*": [44, 79, 81, 141, 153, 156, 172, 179, 194, 208, 228, 228, 244, 272, 288, 299, 320, 328, 337, 356, 362, 420, 437, 465, 527, 533, 557, 564, 578, 683, 684, 691, 766, 784, 851, 877], "ζ = 1": [68, 79, 91, 123, 124, 133, 193, 204, 207, 219, 233, 239, 260, 273, 304, 313, 330, 331, 331, 338, 363, 432, 441, 493, 523, 528, 536, 545, 555, 640, 642, 686, 808, 823, 838, 885]}, "(0, 0, ζ)": {"ζ = 0": [0, 0, 0, 123, 129, 134, 154, 173, 182, 228, 229, 235, 241, 241, 247, 286, 320, 320, 328, 371, 396, 412, 437, 466, 511, 527, 549, 582, 590, 642, 657, 686, 717, 721, 891, 902], "ζ = 1/4*": [-8, 19, 29, 123, 129, 133, 156, 174, 182, 228, 229, 234, 241, 241, 247, 286, 318, 319, 329, 374, 395, 410, 436, 466, 512, 527, 549, 582, 591, 642, 657, 688, 715, 721, 891, 902], "ζ = 1/2": [-13, 27, 40, 123, 130, 132, 157, 175, 181, 228, 230, 231, 241, 242, 248, 286, 316, 319, 330, 377, 395, 408, 436, 467, 514, 527, 550, 583, 591, 641, 658, 689, 713, 721, 892, 901]}}, "density_of_states": {"bin_width_cm-1": 50, "percent_of_modes": [2, 6, 7, 9, 12, 8, 10, 5, 5, 4, 7, 7, 2, 6, 1, 3, 2, 4, 0], "percent_imaginary": "<0.1"}, "mean_frequency_cm-1": null, "zero_point_energy_meV_per_atom": null, "vibrational_entropy_J_per_K_mol_atoms": null, "isochoric_heat_capacity_J_per_K_mol_atoms": null}, "structure": {"cell": {"a": 7.962, "b": 6.381, "c": 6.88, "beta": 107.61}, "sites": [["Ta", "4i", 0.1964, 0, 0.0593], ["As", "4i", 0.3386, 0, 0.6836], ["O", "4i", 0.0103, 0, 0.1843], ["O", "4i", 0.4352, 0, 0.2608], ["O", "8j", 0.1935, 0.3135, 0.1295]], "relaxed_in": "r²SCAN+rVV10", "starting_structure": "a calculated one from the Alexandria database"}, "ground_state": {"method": "r²SCAN+rVV10", "program": "our DFT code", "energy_above_hull_meV_per_atom": 43, "magnetic_order": "none"}, "notes_on_the_results": {"notes": ["For the interpolation, each force constant, apart from the dipoles' part, which is summed by Ewald's method, is shared among its pair's periodic images, with weights that fall as the seventh power of their distance, and the shares are then adjusted to meet Born and Huang's conditions of rotational invariance and zero stress. That leaves the modes at the superlattice's own wavevectors as they were calculated.", "There are imaginary modes at 1 of the 6 wavevectors that were calculated. The lowest calculated mode is 13i cm⁻¹ at q = (0, 0, 1/2). It has 56% of its kinetic energy on Ta, 24% on As and 20% on O, and moves the atoms mostly along b. So the crystal would probably distort at 0 K, unless zero-point motion prevents it. Heat can make such a structure stable, which harmonic phonons can't show.", "The sums over the modes don't count as values, since they need every mode to be real. With every imaginary mode taken as a real one of the same size, the sums over the zone give a mean frequency of 390 cm⁻¹, a zero-point energy of 72.6 meV per atom, and at 298 K an entropy of 18.7 and a heat capacity of 18.3 J/(K·mol of atoms).", "The dispersion's lines are in the reciprocal axes of the conventional cell, and run from Γ up to the wave that doubles the primitive cell. A point with * is interpolated, which is least sure for the lowest branches, and can make a real mode imaginary, or an imaginary one real. At ζ = 0 the longitudinal modes have their shift for that direction.", "The remaining notes are on the crystal's structure and ground state.", "Another structure of this formula, one built by analogy with a form of BiTaO₄, in space group P-1, lies 18 meV per atom below the crystal."]}, "run_times": {"this_property": ["Our DFT code, r²SCAN+rVV10 single point, 23 runs (12 atoms, 72 k-points): 17 to 26 s each on 4 vCPUs (Intel Xeon), summing to 8.8 min.", "Our DFT code, r²SCAN+rVV10 single point, 69 runs (24 atoms, 36 k-points): 5 to 27 s each on 16 vCPUs, summing to 13 min.", "Our DFT code, r²SCAN DFPT permittivity and Born charges with their ground state (12 atoms, 60 k-points, further k-points of its own for the field's response): 22 s on 16 vCPUs (Intel Xeon).", "phonopy, phonon spectrum and thermal properties from given force constants (12 atoms): 4 s on 4 vCPUs (AMD EPYC).", "phonopy, phonon spectrum and thermal properties from given force constants (12 atoms): 34 s on 1 vCPU (Intel Xeon).", "phonopy, phonon density of states from given force constants (12 atoms): 11 s on 1 vCPU (Intel Xeon).", "phonopy, phonon dispersion from given force constants (12 atoms): 1 s on 1 vCPU (Intel Xeon).", "Together these used 4.2 vCPU-hours."]}}